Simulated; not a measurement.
{"step": "SiIN(C(CH3)(NCH(CH3)2))(CH(CH3)2)* → SiN(C(CH3)(NCH(CH3)2))(CH(CH3)2)* + I*", "face": "CoSi(100)", "about": "Part of a network of reactions for the thermal atomic layer deposition of CoSi on itself. The slab was cut from the crystal at rev-vdW-DF2's lattice (a = 4.419 Å), and is 7.5 Å thick, with its lowest 50% of atoms held and Co and Si outermost. In rev-vdW-DF2 it had the lowest surface energy, by only 1 to 3%, of 29 endings of 6 low-index faces that aren't polar, each in its smallest cell, at chemical potentials midway between those of the film's equilibria with its two neighbouring solids. In rev-vdW-DF2's tests of this slab with Cl, CO and an adatom, a finer k-mesh than the energies' moved an energy of adsorption by up to 0.008 eV (0.5%), a wider cell (where the site was the same) by 0.005 eV (0.3%), and more held layers by 0.01 eV (0.7%), where the percentages are of those energies' mean size. The clean slab has no moment in rev-vdW-DF2, but r²SCAN+rVV10 has a magnetic state that is 20 meV an atom lower, which isn't used.", "method": "Plane-wave PAW DFT in our DFT code. rev-vdW-DF2 made the structures and vibrations, from starts that learned potentials proposed, and r²SCAN+rVV10, optB88-vdW and RPBE are single points on those structures. optB88-vdW is close kin to rev-vdW-DF2, so their agreement shows little, and RPBE has no dispersion, so it binds large fragments too weakly. A star marks what is adsorbed. Each fragment is alone in its cell on a clean face, where a film that grows is crowded and rough. Energies are electronic, with no zero-point energy unless they say so. The slab is Co64Si64, with its lowest 64 atoms held, in a cell of 1.56 nm² by 25 Å, with a dipole correction. Its k-mesh is 2×2 shifted for structures and 2×2 shifted for energies, which are extrapolated from a Gaussian smearing of 0.2 eV. Each energy had a search for lower electronic states. rev-vdW-DF2's also tested for a magnet, and the other methods have spin only where it found one. Wavenumbers are with the slab held still, so by the reduced mass the stretch of a bond to one of its atoms is too low, by up to about half where that atom is much the lighter. Reactants and products are each at their lowest found, and apart, from runs that aren't among those timed here. Atoms count as bonded within 1.22 times the sum of their covalent radii plus 0.1 Å, and hollows of different stacking aren't told apart.", "search": "The learned potential PET-MAD began 18 scans and 40 guesses with the bonds half made, and refined the lowest, which it also tried at 24 other places. Another learned potential climbed from 32 copies of the lowest tops. DFT tried 4 of the lowest paths, and a lower one may exist. Moves between sites and conformers are taken to be faster than the step. One calculator jumped between all these structures, which is the likely cause of any warning on its trajectory's energy.", "known_errors": ["Against 15 barriers of small molecules on Ru, Rh, Ir and NiAl, derived from measurements (three are those of functionals that match molecular beams, one of them RPBE), the mean absolute error was 0.41 eV (46% of the mean size) in rev-vdW-DF2, 0.50 (55%) in r²SCAN+rVV10, 0.35 (39%) in optB88-vdW and 0.16 (18%) in RPBE. On average rev-vdW-DF2 put the 7 from the gas 0.56 eV (77%) too low, the 5 splittings on the surface 0.29 eV (31%) too low and the 3 recombinations 0.28 eV (22%) too high. In rev-vdW-DF2, 29 differences between them of over 0.2 eV (0.87 on average) were 58% off, and 86% had the right sign. So rev-vdW-DF2 missed our pass mark (0.2 eV and 25%, with differences under 50% off and 85% right in sign). RPBE met it. Trends between faces are barely tested. No measured case had a halogen, a precursor or a large ligand, or was on Mo or a silicide.", "A random 162 steps were searched again on PET-MAD alone, about three times as hard and from another seed. In rev-vdW-DF2 its top was over 0.1 eV lower (about 14% of a typical barrier) in 24, and that much higher in 11. Only 10 of the lower ones were converged saddles that lead to the products, and those were at most 0.5 eV lower.", "As a test of the program alone, VASP made r²SCAN+rVV10 single points on the same structures for 1099 steps of smaller fragments without spin. Its barriers differed from our DFT code's by a mean 0.004 eV (0.6% of their mean size), and by at most 0.03."], "outcome": "The top is a saddle that was converged on DFT's forces, with a negative curvature along its mode. DFT relaxations from its two sides gave the structures before and after it. Those could stop at 0.05 eV/Å, so either may be a shelf and no true minimum.", "top_above_the_reactants_eV": {"rev-vdW-DF2": 0.15, "r²SCAN+rVV10": 0.17, "optB88-vdW": 0.11, "RPBE": -0.01, "range": "0.18 eV, 164% of their mean size (0.06 eV without RPBE)"}, "reaction_energy_eV": {"rev-vdW-DF2": 0.13, "r²SCAN+rVV10": 0.09, "optB88-vdW": 0.13, "RPBE": -0.22, "range": "0.35 eV, 246% of their mean size (0.04 eV without RPBE)", "signs": "differ, but only by RPBE's"}, "rates": {"about": "By transition-state theory, at kT/h over the highest in free energy of the top and the two sides, with no tunnelling, diffusion or count of equivalent paths. Where two fragments meet, a constant is per site, and is to be multiplied by both coverages. The adsorbate's atoms vibrate harmonically on a rigid slab, with imaginary modes and those under 50 cm⁻¹ raised to that, which understates the entropy of what is loosely bound.", "°C": [200, 300, 400], "forward": {"rev-vdW-DF2_zero_point_change_to_the_top_eV": 0.01, "rev-vdW-DF2_prefactor_over_the_top_at_300_°C_per_s": "8.7e+12", "log10_rate_constant_per_s": {"rev-vdW-DF2": [11.2, 11.6, 11.8], "r²SCAN+rVV10": [11.0, 11.3, 11.6], "optB88-vdW": [11.6, 11.9, 12.0], "RPBE": [12.9, 13.0, 13.0], "range": [1.9, 1.7, 1.4], "range_without_RPBE": [0.6, 0.6, 0.4]}}, "backward": {"rev-vdW-DF2_zero_point_change_to_the_top_eV": -0.01, "rev-vdW-DF2_prefactor_over_the_top_at_300_°C_per_s": "1.7e+12", "log10_rate_constant_per_s": {"rev-vdW-DF2": [12.2, 12.2, 12.2], "r²SCAN+rVV10": [11.4, 11.6, 11.7], "optB88-vdW": [12.5, 12.5, 12.5], "RPBE": [10.1, 10.5, 10.8], "range": [2.4, 2.0, 1.7], "range_without_RPBE": [1.1, 0.9, 0.8]}}}, "in_rev-vdW-DF2": {"apart": {"SiIN(C(CH3)(NCH(CH3)2))(CH(CH3)2)*": "N to 1 Si; H to 1 Co; Si to 2 Co and 3 Si; I to 1 Co", "SiN(C(CH3)(NCH(CH3)2))(CH(CH3)2)*": "N to 1 Co; Si to 3 Co and 2 Si", "I*": "I to 1 Co and 1 Si"}, "along_the_path": {"before": {"eV_against_the_top_on_the_structures_mesh": -0.06, "parting_Si18–I19_Å": 2.76, "bonded": "N to 1 Co; Si to 2 Co and 2 Si; I to 1 Co"}, "top": {"eV_against_the_top_on_the_structures_mesh": 0.0, "parting_Si18–I19_Å": 3.29, "bonded": "N to 1 Co; Si to 2 Co and 2 Si; I to 1 Co"}, "after": {"eV_against_the_top_on_the_structures_mesh": -0.06, "parting_Si18–I19_Å": 4.11, "bonded": "N to 1 Co; Si to 3 Co and 2 Si; I to 1 Co"}}, "at_the_top": {"bonds_to_the_slab_Å": {"N6–Co(s)": [2.05], "Si18–Si(s)": [2.32, 2.4], "Si18–Co(s)": [2.35, 2.37], "I19–Co(s)": [2.59]}, "own_bonds_Å": {"C1–C5": 1.51, "C5–N6": 1.32, "N6–C7": 1.49, "C7–C9": 1.53, "C7–C13": 1.53, "C5–N17": 1.37, "N17–Si18": 1.77, "N17–C20": 1.49, "C20–C22": 1.53, "C20–C26": 1.53}, "bader_charge_e": -0.2, "bader_charges_e": {"C1": 0.03, "C5": 1.0, "N6": -1.09, "C7": 0.31, "C9": 0.01, "C13": 0.02, "N17": -1.44, "Si18": 0.86, "I19": -0.39, "C20": 0.33, "C22": 0.02, "C26": 0.02}, "work_function_eV": {"clean": 4.79, "with_it": 4.03}, "d_band_centre_of_the_bonded_atoms_when_clean_eV": -1.15, "largest_move_of_a_slab_atom_Å": 0.31, "wavenumbers_cm-1": "12i 33 41 52 58 71 89 94 107 110 144 162 171 185 191 199 214 233 240 270 289 309 319 375 393 408 432 471 515 569 583 719 773 847 874 898 903 923 929 931 992 1011 1044 1108 1117 1119 1122 1150 1173 1296 1298 1300 1332 1344 1351 1357 1370 1373 1399 1418 1423 1429 1431 1436 1442 1443 1452 1458 1463 1507 2818 2905 2935 2938 2942 2945 2976 2995 3003 3008 3013 3013 3014 3026 3030 3064 3097", "structure_Å": "C1 0.00 0.00 4.56; H2 -0.75 0.79 4.73; H3 0.89 0.22 5.16; H4 -0.42 -0.94 4.93; C5 0.35 -0.10 3.10; N6 -0.38 -0.73 2.21; C7 -1.53 -1.58 2.64; H8 -1.99 -1.90 1.70; C9 -2.66 -0.85 3.38; H10 -2.50 -0.76 4.46; H11 -3.59 -1.41 3.23; H12 -2.81 0.16 2.97; C13 -1.09 -2.89 3.30; H14 -0.37 -3.42 2.66; H15 -0.63 -2.76 4.29; H16 -1.97 -3.54 3.42; N17 1.52 0.48 2.68; Si18 2.12 -0.13 1.13; I19 3.02 -2.99 2.50; C20 2.30 1.54 3.37; H21 2.89 1.99 2.53; C22 3.33 1.00 4.36; H23 3.98 1.82 4.70; H24 2.86 0.55 5.25; H25 3.95 0.23 3.88; C26 1.44 2.69 3.90; H27 0.67 2.97 3.17; H28 2.08 3.56 4.07; H29 0.95 2.45 4.86; Co(s) 0.04 -0.70 0.21; Co(s) 2.43 -1.29 -0.91; Si(s) 1.33 1.06 -0.80; Si(s) 4.14 0.35 0.10; Co(s) 3.04 -3.79 0.04"}}, "notes": ["Whatever has over nine atoms other than H is in a wider cell than the rest. Each energy is taken against its own cell's clean slab."], "run_times": ["a search for a fragment's poses with the learned potential PET-MAD (157 atoms): 2,014 s on 16 vCPUs (Intel Xeon).", "a search for a step's saddles with the learned potential PET-MAD (157 atoms): 2,070 s on 16 vCPUs (AMD EPYC).", "rev-vdW-DF2 search for a saddle and its ends in our DFT code, with the learned potential PET-MAD choosing the steps, 2 runs (157 atoms): 802 to 3,279 s each on 16 vCPUs (Intel Xeon).", "rev-vdW-DF2 relaxation of a slab in our DFT code (128 atoms): 64 s on 16 vCPUs (AMD EPYC).", "rev-vdW-DF2 single point on a slab in our DFT code, with a search for lower electronic states, 3 runs (128 to 157 atoms): 55 to 6,580 s each on 16 vCPUs (AMD EPYC, Intel Xeon).", "r²SCAN+rVV10 single point on a slab in our DFT code, with a search for lower electronic states, 2 runs (128 to 157 atoms): 196 to 375 s each on 16 vCPUs (AMD EPYC, Intel Xeon).", "optB88-vdW single point on a slab in our DFT code, with a search for lower electronic states, 2 runs (128 to 157 atoms): 63 to 91 s each on 16 vCPUs (AMD EPYC, Intel Xeon).", "RPBE single point on a slab in our DFT code, with a search for lower electronic states, 2 runs (128 to 157 atoms): 44 to 129 s each on 16 vCPUs (AMD EPYC, Intel Xeon).", "searches for saddles and their ends with a learned potential, and not DFT (157 atoms): 14 s on one shared H100.", "rev-vdW-DF2 force constants of an adsorbate by finite differences in our DFT code, 5 runs (157 atoms): 943 to 3,365 s each on 16 vCPUs (AMD EPYC, Intel Xeon)."]}